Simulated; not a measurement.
{"formula": "CuHg2InS4", "space_group": "Pmn2_1", "property": "surface energy and work function", "of": {"face": "(1 1 0)", "termination": "CuS, with HgS at 0.40 Å beneath it as cut"}, "method": {"name": "r²SCAN on a slab", "program": "dft", "known_error": "In our r²SCAN tests, work functions were 0.2 eV too low on average and up to 0.7 (37 faces of 16 crystals), and five elements' mean surface energies within 21% of measurement; compounds' are untested."}, "notes": ["The surface stress is rough: in our test on one face of a metal, it went from 0.8 to 1.9 N/m with the mesh and the thickness.", "The cut breaks 5.6 Hg–S (2.57 Å) and 2.8 Cu–S (2.31 Å) bonds per nm², for the two new faces together.", "The slab is bare and stoichiometric. A learned potential (PET-OMat) chose its cut and starting positions, from which r²SCAN relaxed it. A reconstruction may have been missed, and no other thickness was tried.", "The values leave out spin–orbit coupling.", "The remaining notes are on the crystal's structure and ground state.", "r²SCAN puts Cu's and Ag's filled d levels too high, so such a compound's gap is typically 0.6 to 1.1 eV too narrow, and can close."], "caution": "Some of these results are doubtful; see the notes after them.", "structure": {"cell": {"a": 8.022, "b": 7.059, "c": 6.648}, "sites": [["Cu", "2a", 0, 0.1621, 0], ["Hg", "4b", 0.2488, 0.3318, 0.4942], ["In", "2a", 0, 0.8377, 0.4979], ["S", "2a", 0, 0.1577, 0.6538], ["S", "2a", 0, 0.8601, 0.1239], ["S", "4b", 0.2359, 0.3202, 0.1069]], "relaxed_in": "r²SCAN", "starting_structure": "a calculated one from the Alexandria database", "slab": {"atoms": 32, "thickness_A": 10.6, "surface_cell": {"a": 6.65, "b": 10.69, "gamma": 90.0}}}, "values": {"surface_energy_J_per_m2": 0.23, "work_function_eV": null, "tensile_surface_stress_averaged_over_directions_N_per_m": 0.0, "outer_atoms_move_out_from_slab_middle_A": {"S": 0.05, "Cu": -0.66}}, "ground_state": {"method": "r²SCAN", "program": "dft", "energy_above_hull_meV_per_atom": 15, "magnetic_order": "none"}, "notes_on_the_results": {"notes": ["The crystal has next to no gap, but the slab has one of 0.83 eV, and its Fermi level is taken at the middle of that. So its levels are unreliable, and aren't given as values.", "The atoms of so soft a crystal can stay where the learned potential left them, with forces under the limit, so the outer atoms' moves are unsure."]}, "run_times": {"this_property": ["The learned potential PET-OMat, first guess at the structure, which DFT may not use (16 atoms): 16 s on 4 vCPUs (AMD EPYC).", "The learned potential PET-OMat, screening and relaxations of candidate slabs, 3 runs (at most 112 atoms): from 57 s (1 face) to 6.8 min (13 faces) on 16 vCPUs (AMD EPYC), summing to 8.9 min.", "r²SCAN relaxation in a fixed cell, 3 runs (32 atoms, cell with vacuum): from 80 s (30 k-points, 5 steps) to 2.0 min (24 k-points, 5 steps) on 16 vCPUs (AMD EPYC), summing to 5.0 min.", "r²SCAN single point, 6 runs: from 44 s (16 atoms, 630 k-points) to 2.3 min (32 atoms, 72 k-points, cell with vacuum) on 16 vCPUs (AMD EPYC), summing to 7.8 min.", "r²SCAN single point with band energies, 3 runs (32 atoms, cell with vacuum): from 2.3 min (63 k-points, bands at 16 k-points) to 3.5 min (54 k-points, bands at 14 k-points) on 16 vCPUs, summing to 8.7 min.", "Together these used 8.1 vCPU-hours.", "These runs were for 3 cuts of its faces together."]}}